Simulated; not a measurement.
{"formula": "Mn3Cr3V2O16", "space_group": "P1", "property": "orbital make-up of the electronic states", "method": {"name": "r²SCAN+U (U = 1.7 eV on Mn, 1 eV on Cr and 1 eV on V), with Löwdin's projections of the states", "program": "our DFT code", "known_error": "In our tests on eleven compounds of Cr to Ni, VASP's U, which acts on other orbitals than our DFT code's, gave the d states 1 to 9 points more of the valence edge, in one made the lowest empty state another band's, and moved the d states' centre up by up to 0.4 eV and the anion's p down by up to 0.6 in the five where those were compared, while another choice of orbitals often changes a share by 10 to 60% of itself."}, "notes": ["Our DFT code projects the states on free atoms' orbitals, made orthogonal by Löwdin's method, and our own script averages over energy, so counts and shares are approximate.", "A shell's centre is the mean energy of the middle 80% of its filled states, over all its element's atoms, and its marks are the means around their 10% and 90% points. Its count includes its share of the bonds, so a formally empty shell has one too.", "What a shell has below the lowest energy that is counted, as in the 2s bands of N, O and F, is left out, so its count can be short.", "Energies are from the valence-band top, and states are counted down to −12 eV. A shell may have gaps between its marks, so its centre is a mean and needn't be a level. Weight in a distant band can pull a mark far out, and the centre too.", "The U lowers the filled states of the shell that it acts on and raises the empty ones, so these figures depend on its size.", "The shares of the highest filled and the lowest empty state are means over any states that are degenerate with them. Those within 0.3 eV can differ, since a flatter band nearby can outweigh that state.", "The rest of the states lies in shells that aren't named, such as most elements' outer s, or in no orbital, as between the atoms. Most metals' empty p shells aren't projected on, so their neighbours' counts and shares take in part of that weight.", "The remaining notes are on the crystal's structure and ground state.", "In our tests on oxides, the gap in r²SCAN with a U missed measured ones by 0.5 eV on average, and was about as often too wide as too narrow.", "r²SCAN+U can choose the wrong magnetic order, or give one to a crystal that really has none."], "caution": "The crystal's structure or ground state is in some doubt; see the notes after the results.", "values": {"filled_shells": {"Mn 3d": {"electrons_per_atom": 4.8, "centre_eV": -4.54, "lower_mark_eV": -6.6, "upper_mark_eV": -2.0}, "Cr 3d": {"electrons_per_atom": 4.0, "centre_eV": -2.7, "lower_mark_eV": -5.8, "upper_mark_eV": -0.3}, "V 3d": {"electrons_per_atom": 2.8, "centre_eV": -4.46, "lower_mark_eV": -6.1, "upper_mark_eV": -1.7}, "O 2p": {"electrons_per_atom": 4.8, "centre_eV": -3.66, "lower_mark_eV": -5.9, "upper_mark_eV": -1.5}}, "shares_within_0.3_eV_of_the_valence_band_top_percent": {"Cr 3d": 51, "O 2p": 40, "Mn 3d": 3, "V 3d": 3, "the rest": 3}, "shares_within_0.3_eV_of_the_conduction_band_bottom_percent": {"Cr 3d": 52, "O 2p": 35, "V 3d": 6, "Mn 3d": 3, "the rest": 4}, "shares_of_the_highest_filled_state_percent": {"Cr 3d": 46, "O 2p": 43, "Mn 3d": 5, "V 3d": 3, "the rest": 3}, "shares_of_the_lowest_empty_state_percent": {"Cr 3d": 57, "O 2p": 32, "Mn 3d": 2, "V 3d": 2, "the rest": 6}, "other_spins_edge_below_the_valence_band_top_eV": 1.28, "other_spins_edge_above_the_conduction_band_bottom_eV": 0.93, "top_and_bottom_have_opposite_spins": false}, "structure": {"cell": {"a": 5.753, "b": 5.76, "c": 8.729, "alpha": 89.15, "beta": 89.69, "gamma": 60.43}, "sites": [["Mn", "1a", 0, 0, 0], ["Mn", "1a", 0.1724, 0.1834, 0.5055], ["Mn", "1a", 0.6616, 0.1825, 0.5049], ["Cr", "1a", 0.0135, 0.505, 0.0155], ["Cr", "1a", 0.4909, 0.5141, 0.9985], ["Cr", "1a", 0.6622, 0.6924, 0.5028], ["V", "1a", 0.1661, 0.6904, 0.2945], ["V", "1a", 0.5014, 0.0072, 0.7931], ["O", "1a", 0.0049, 0.0076, 0.3866], ["O", "1a", 0.0087, 0.5279, 0.3871], ["O", "1a", 0.1493, 0.6821, 0.8907], ["O", "1a", 0.1859, 0.1667, 0.888], ["O", "1a", 0.3003, 0.8273, 0.1258], ["O", "1a", 0.3029, 0.3942, 0.1348], ["O", "1a", 0.3478, 0.8825, 0.6303], ["O", "1a", 0.3535, 0.3101, 0.6263], ["O", "1a", 0.4815, 0.5282, 0.3841], ["O", "1a", 0.4916, 0.033, 0.3923], ["O", "1a", 0.6579, 0.1695, 0.8855], ["O", "1a", 0.6581, 0.6973, 0.8836], ["O", "1a", 0.7834, 0.8832, 0.6294], ["O", "1a", 0.8358, 0.3433, 0.6035], ["O", "1a", 0.8378, 0.34, 0.0945], ["O", "1a", 0.8757, 0.8253, 0.1307]], "relaxed_in": "r²SCAN+U (U = 1.7 eV on Mn, 1 eV on Cr and 1 eV on V)", "starting_structure": "a calculated one from the Alexandria database"}, "ground_state": {"method": "r²SCAN+U", "program": "our DFT code", "energy_above_hull_meV_per_atom": 99, "magnetic_order": "ferromagnetic"}, "notes_on_the_results": {"notes": ["The remaining notes are on the crystal's structure and ground state.", "The electrons with a U may settle in several states, and this is the lowest that a search found in this cell."]}, "run_times": {"this_property": ["Our DFT code, r²SCAN+U single point with density of states (24 atoms, 144 k-points, 847-point k-mesh for the density of states, spin-polarised): 6.8 min on 16 vCPUs (AMD EPYC)."]}}